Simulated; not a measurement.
{"formula": "HoNiAl4", "space_group": "Cmcm", "property": "plasma frequency and Fermi velocity", "method": {"name": "r²SCAN", "program": "Our DFT code and BoltzTraP2 26.3.1", "known_error": "In our tests on 28 metals, its plasma frequencies missed the measured ones by 13% in the median and were mostly too high, most of all in the magnets Fe and FeSn, at 1.7 and 2.6 times the measured."}, "notes": ["BoltzTraP2 interpolated the bands from 1224 irreducible k-points. The sums over the Fermi surface are at 300 K, without spin–orbit coupling. The plasma frequency is Drude's, unscreened. All electrons are taken to have one mean free path λ, which isn't calculated. Correlations that make electrons heavier are left out.", "The remaining notes are on the crystal's structure and ground state.", "Ho is calculated as trivalent, with its 4f electrons held in the core, so their moment and levels are left out. Its PAW file is pslibrary's, regenerated with an added f projector that was set by agreement with VASP."], "values": {"plasma_frequency_eV": 4.44, "rms_fermi_velocity_1e5_m_per_s": 6.17, "resistivity_times_mean_free_path_1e-16_ohm_m2": 16.6, "lowest_plasma_frequency_eV": 2.91, "highest_plasma_frequency_eV": 5.22, "resistivity_times_mean_free_path_along_best_axis_1e-16_ohm_m2": 12.2, "resistivity_times_mean_free_path_along_worst_axis_1e-16_ohm_m2": 33.6}, "structure": {"cell": {"a": 4.029, "b": 15.281, "c": 6.572}, "sites": [["Ho", "4c", 0, 0.3815, 0.25], ["Ni", "4c", 0, 0.7267, 0.25], ["Al", "4a", 0, 0, 0], ["Al", "4c", 0, 0.5766, 0.25], ["Al", "8f", 0, 0.1891, 0.0532]], "relaxed_in": "r²SCAN", "starting_structure": "a calculated one from the Materials Project"}, "ground_state": {"method": "r²SCAN", "program": "our DFT code", "energy_above_hull_meV_per_atom": 0, "magnetic_order_without_4f_moments": "none"}, "notes_on_the_results": {"notes": ["The plasma frequency is 5.22 eV along a, 4.82 along c and 2.91 along b, with a root mean square of 4.44. On their own k-mesh, these sums have 0.33 states per eV and atom at the Fermi level.", "The resistivity times λ is 12.2 × 10⁻¹⁶ Ω m² along a, 14.4 along c and 33.6 along b, with a harmonic mean of 16.6."]}, "run_times": {"this_property": ["Our DFT code, r²SCAN single point with band energies, 7 runs (12 atoms, 240 k-points): from 9 s (bands at 80 k-points) to 27 s (bands at 1,224 k-points) on 16 vCPUs (AMD EPYC), summing to 1.7 min.", "BoltzTraP2, band interpolation and Boltzmann transport, 4 runs (12 atoms, 7 bands): from 5 s (80 irreducible k-points) to 12 s (1,224 irreducible k-points) on 4 vCPUs (AMD EPYC), summing to 29 s.", "Together these used 29 vCPU-minutes."]}}